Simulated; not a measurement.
{"formula": "Bi2SnSe4", "space_group": "R-3m", "property": "large polarons", "method": {"name": "r²SCAN+rVV10, by Fröhlich's model and Feynman's solution of it, from the band masses, the Born charges and the vibrations at Γ, with the response to a field in r²SCAN", "program": "dft", "known_error": "In our tests on six simple semiconductors and halides, the electrons' coupling lay within 20% of the value that follows from measurements in five (listed by Devreese, arXiv:cond-mat/0004497) and was half of it in CuCl (whose measured phonon we took from memory), and holes, edges of d or f bands and compounds of Pb, Bi or Po weren't tested."}, "notes": ["Spin–orbit coupling is left out. Where an edge is made of the levels of Bi or Sn or Se, other than s levels, it can change that carrier's mass severalfold, and the other values change with the mass.", "Masses are in electron masses, at the polar phonons' energy from each band edge, and α is the Fröhlich coupling. The model leaves out short-range forces, which can trap a carrier whatever its α.", "Here k is in the reciprocal vectors of the cell that is given.", "The remaining notes are on the crystal's structure and ground state.", "The ground state's two gaps alone don't show whether spin–orbit coupling has inverted the bands.", "Without spin–orbit coupling, the gap in r²SCAN+rVV10 of a compound of Pb, Bi or Po can be far wider than the real one, as it is in PbTe and Bi₂Te₃.", "With spin–orbit coupling a gap in r²SCAN+rVV10 is usually too narrow, unless the bands are inverted, so it needn't be nearer the real one than the gap without."], "caution": "Some of these results are doubtful; see the notes after them.", "values": {"electron_frohlich_coupling": 0.499, "electron_polaron_binding_meV": 9.0, "electron_polaron_mass_m_e": 0.19, "hole_frohlich_coupling": null, "hole_polaron_binding_meV": null, "hole_polaron_mass_m_e": null, "mean_longitudinal_polar_phonon_meV": 18}, "structure": {"cell": {"a": 4.168, "c": 39.7}, "sites": [["Bi", "6c", 0, 0, 0.4265], ["Sn", "3a", 0, 0, 0], ["Se", "6c", 0, 0, 0.1318], ["Se", "6c", 0, 0, 0.2892]], "relaxed_in": "r²SCAN+rVV10", "starting_structure": "a calculated one, made by putting other elements into a structure from the Materials Project or the Crystallography Open Database and relaxing it with the learned potential PET-OMat"}, "ground_state": {"method": "r²SCAN+rVV10", "program": "dft", "energy_above_hull_meV_per_atom": 10, "magnetic_order": "none"}, "notes_on_the_results": {"notes": ["ε∞ is 18.91 and ε₀ is 103, and 1/ε∞ − 1/ε₀, as a mean over directions, is 0.0414. The longitudinal polar modes that screen most lie between 13 and 21 meV.", "Electrons, at the zone-boundary point k = (0, 0, 1.5): the conductivity mass is 0.17, and α uses ⟨√m⟩² = 0.19. Summed over the polar modes, α is 0.50, and with a mean phonon of 18 meV the length √(ħ/2mω) is 33.5 Å. The polaron is bound by 9.0 meV, and its mass is 0.19. With the band's anisotropy, the coupling is taken to add to the polaron's mass as α = 0.56 would in a round band. By direction and band, the masses run from about 0.13 to 0.55 or more, so one mass stands for them only roughly.", "Holes, at the zone-boundary point k = (0, 0, 1.5): the conductivity mass is 0.33, and α uses ⟨√m⟩² = 0.33. Summed over the polar modes, α is 0.65, and with a mean phonon of 18 meV the length √(ħ/2mω) is 25.4 Å. The polaron is bound by 11.9 meV, and its mass is 0.36. None of these numbers for the holes counts as a value, since in r²SCAN+rVV10 another valley at a point near k = (0, 0.33, 1.38), or a flat stretch of the band, lies within 0.05 eV of their edge, and the model leaves that out.", "With so narrow a calculated gap, ε∞ and a light band's mass can be far off, and the polarons' values with them.", "Spin–orbit coupling more than halves the gap in r²SCAN+rVV10, so these values, which leave it out, may be far off."]}, "run_times": {"this_property": ["r²SCAN+rVV10 finite-difference Γ-point phonons with their ground state (7 atoms, 196 k-points): 32 s on 16 vCPUs (AMD EPYC).", "r²SCAN DFPT permittivity and Born charges with their ground state (7 atoms, 196 k-points, 392-point k-mesh for the density and further k-points of its own for the field's response): 81 s on 16 vCPUs (AMD EPYC).", "r²SCAN+rVV10 single point with band energies, 4 runs (7 atoms, 128 k-points): from 8 s (bands at 15 k-points) to 13 s (bands at 56 k-points) on 4 vCPUs (AMD EPYC), summing to 38 s.", "Together these used 33 vCPU-minutes."]}}